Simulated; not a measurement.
{"formula": "Sr2CrNpO6", "space_group": "P-1", "property": "Bader charges", "method": {"name": "r²SCAN+U (U = 1 eV on Cr and 1 eV on Np), with Bader's analysis of the density", "program": "our DFT code", "known_error": "In our tests on over 100 crystals, our DFT code's and VASP's mean charges of an element differed by 0.01 e in the median, and by about 0.3 e at most, in perchlorates, where our DFT code's match a calculation with all the electrons."}, "notes": ["A Bader charge is not an oxidation state: in a salt it's usually smaller, and in an alloy it also counts how the atoms share the space.", "Our own script averages the atoms' charges, and gives any maximum of the density on a bond between two like atoms of a non-metal or metalloid to those atoms.", "The values leave out spin–orbit coupling.", "The remaining notes are on the crystal's structure and ground state.", "The crystal's structure is within 0.1 Å of space group C2/m.", "The ground state's moments on neptunium are the spins alone, without the orbital moments that spin–orbit coupling brings. The real moments on neptunium, and their order, may be quite different, or they may vanish.", "In our tests on oxides, the gap in r²SCAN with a U missed measured ones by 0.5 eV on average, and was about as often too wide as too narrow.", "With spin–orbit coupling a gap in r²SCAN+U is usually too narrow, so it needn't be nearer the real one than the gap without.", "r²SCAN+U can choose the wrong magnetic order, or give one to a crystal that really has none.", "With a U, an order of the d orbitals can distort a crystal far more than it really does."], "caution": "The crystal's structure or ground state is in some doubt; see the notes after the results.", "values": {"mean_charges_e": {"Sr": 1.62, "Cr": 1.89, "Np": 2.61, "O": -1.29}, "mean_basin_volumes_Å3": {"Sr": 16.4, "Cr": 7.7, "Np": 14.4, "O": 13.3}}, "structure": {"cell": {"a": 5.694, "b": 5.745, "c": 5.748, "alpha": 90.88, "beta": 119.63, "gamma": 119.13}, "sites": [["Sr", "2i", 0.4936, 0.24, 0.7495], ["Cr", "1a", 0, 0, 0], ["Np", "1g", 0, 0.5, 0.5], ["O", "2i", 0.0091, 0.7995, 0.2818], ["O", "2i", 0.0738, 0.3143, 0.2438], ["O", "2i", 0.4848, 0.2059, 0.1984]], "relaxed_in": "r²SCAN+U (U = 1 eV on Cr and 1 eV on Np)", "starting_structure": "a calculated one, made by putting other elements into a structure from the Materials Project or the Crystallography Open Database and relaxing it with the learned potential PET-OMat"}, "ground_state": {"method": "r²SCAN+U", "program": "our DFT code", "energy_above_hull_meV_per_atom": 14, "magnetic_order": "antiferromagnetic"}, "notes_on_the_results": {"notes": ["The remaining notes are on the crystal's structure and ground state.", "The crystal's relaxation began in space group I4/m with 10 atoms in the primitive cell, and didn't keep that symmetry."]}, "run_times": {"this_property": ["Our DFT code, r²SCAN+U single point with Bader charges (20 atoms, 240 k-points, spin-polarised): 2.1 min on 16 vCPUs (Intel Xeon)."]}}